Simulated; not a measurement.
{"formula": "HfVInC", "space_group": "P-6m2", "property": "Bader charges", "method": {"name": "r²SCAN, with Bader's analysis of the density", "program": "our DFT code", "known_error": "In our tests on over 100 crystals, our DFT code's and VASP's mean charges of an element differed by 0.01 e in the median, and by about 0.3 e at most, in perchlorates, where our DFT code's match a calculation with all the electrons."}, "notes": ["Sites are numbered by element in the order of the structure's list, and are given only where an element's atoms differ by 0.05 e or more.", "A Bader charge is not an oxidation state: in a salt it's usually smaller, and in an alloy it also counts how the atoms share the space.", "Our own script averages the atoms' charges, and gives any maximum of the density on a bond between two like atoms of a non-metal or metalloid to those atoms.", "Electrons between the atoms, as in an electride, count as an atom's unless the density has a maximum there.", "The values leave out spin–orbit coupling.", "The remaining notes are on the crystal's structure and ground state.", "r²SCAN can give a metal moments that are too large, or that the real one lacks, and can choose the wrong order."], "structure": {"cell": {"a": 3.183, "c": 14.156}, "sites": [["Hf", "2g", 0, 0, 0.3218], ["V", "2h", "1/3", "2/3", 0.162], ["In", "1a", 0, 0, 0], ["In", "1d", "1/3", "2/3", 0.5], ["C", "2i", "2/3", "1/3", 0.2325]], "relaxed_in": "r²SCAN", "starting_structure": "a calculated one from the Open Quantum Materials Database"}, "values": {"mean_charges_e": {"Hf": 1.56, "V": 1.2, "In": -0.7, "C": -2.05}, "charges_of_unlike_sites_e": {"In1": -0.54, "In2": -0.87}, "mean_basin_volumes_Å3": {"Hf": 13.8, "V": 10.7, "In": 24.8, "C": 12.8}}, "ground_state": {"method": "r²SCAN", "program": "our DFT code", "energy_above_hull_meV_per_atom": 76, "magnetic_order": "antiferromagnetic"}, "run_times": {"this_property": ["Our DFT code, r²SCAN single point with Bader charges (16 atoms, 512 k-points, spin-polarised): 83 s on 16 vCPUs (Intel Xeon)."]}}